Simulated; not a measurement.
{"formula": "In4GeS3", "space_group": "Pmmn", "property": "orbital make-up of the electronic states", "method": {"name": "r²SCAN+rVV10, with Löwdin's projections of the states", "program": "our DFT code", "known_error": "In our tests on 61 crystals, our DFT code and VASP agreed within 0.05 eV on a centre and 1 point on a share nine times in ten, but another choice of orbitals often changes a share by 10 to 60% of itself, and typically moves a centre by 0.1 eV, or by 0.3 for an early metal's d and 0.7 for a metal's p."}, "notes": ["Our DFT code projects the states on free atoms' orbitals, made orthogonal by Löwdin's method, and our own script averages over energy, so counts and shares are approximate.", "A shell's centre is the mean energy of the middle 80% of its filled states, over all its element's atoms, and its marks are the means around their 10% and 90% points. Its count includes its share of the bonds, so a formally empty shell has one too.", "Energies are from the Fermi level, and states are counted down to −17 eV. A shell may have gaps between its marks, so its centre is a mean and needn't be a level. Weight in a distant band can pull a mark far out, and the centre too.", "Densities of states are of both spins, and are converged to about 5%, except beside narrow peaks and in dips. Those at the Fermi level are averaged over about 0.1 eV, so beside a steep edge they take in its tail.", "The rest of the states lies in shells that aren't named, such as most elements' outer s, or in no orbital, as between the atoms.", "These states are calculated without spin–orbit coupling, which would split In 5p."], "values": {"filled_shells": {"In 5s": {"electrons_per_atom": 1.2, "centre_eV": -5.48, "lower_mark_eV": -10.4, "upper_mark_eV": -1.0}, "In 5p": {"electrons_per_atom": 1.4, "centre_eV": null, "lower_mark_eV": null, "upper_mark_eV": -1.7}, "Ge 4s": {"electrons_per_atom": 1.3, "centre_eV": -9.04, "lower_mark_eV": -10.3, "upper_mark_eV": -4.7}, "Ge 4p": {"electrons_per_atom": 3.0, "centre_eV": -3.24, "lower_mark_eV": -6.7, "upper_mark_eV": -1.7}, "S 3p": {"electrons_per_atom": 4.6, "centre_eV": -4.3, "lower_mark_eV": -6.9, "upper_mark_eV": -2.2}}, "states_at_the_fermi_level_per_eV_per_atom": 0.2, "mean_states_per_eV_per_atom_in_ranges_from_the_fermi_level": {"−1.5 to 0 eV": 0.13, "−0.3 to 0 eV": 0.18, "0 to 0.3 eV": 0.25, "0 to 1.5 eV": 0.33}, "shares_at_the_fermi_level_percent": {"In 5s": 39, "In 5p": 28, "S 3p": 15, "Ge 4p": 7, "Ge 4s": 3, "the rest": 6}, "states_at_the_fermi_level_per_eV_per_atom_of_its_element": {"In 5s": 0.15, "In 5p": 0.11, "Ge 4s": 0.05, "Ge 4p": 0.11, "S 3p": 0.081}}, "structure": {"origin_choice": 2, "cell": {"a": 5.562, "b": 8.471, "c": 8.628}, "sites": [["In", "2a", 0.25, 0.25, 0.1874], ["In", "2b", 0.25, 0.75, 0.1285], ["In", "4e", 0.25, 0.0239, 0.6604], ["Ge", "2a", 0.25, 0.25, 0.8748], ["S", "2b", 0.25, 0.75, 0.7927], ["S", "4e", 0.25, -0.0035, 0.3605]], "relaxed_in": "r²SCAN+rVV10", "starting_structure": "a calculated one from the Alexandria database"}, "ground_state": {"method": "r²SCAN+rVV10", "program": "our DFT code", "energy_above_hull_meV_per_atom": 125, "magnetic_order": "none"}, "notes_on_the_results": {"notes": ["Part of In 5p lies far down, among the s bands, which pull its lower mark down to −14.1 eV, and can pull its centre too, which comes out at −6.02 eV, so neither is given as a value.", "Within 1.5 eV of the Fermi level the density of states, per eV and atom and averaged over about 0.1 eV, is highest (0.40) at +1.45 eV. Within 1.5 eV of the Fermi level it is lowest (0.100) at −1.15 eV."]}, "run_times": {"this_property": ["Our DFT code, r²SCAN+rVV10 single point with density of states (16 atoms, 140 k-points, 768-point k-mesh for the density of states): 69 s on 16 vCPUs (AMD EPYC)."]}}